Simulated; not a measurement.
{"formula": "DyWB4", "space_group": "Pbam", "property": "orbital make-up of the electronic states", "method": {"name": "r²SCAN, with Löwdin's projections of the states", "program": "our DFT code", "known_error": "In our tests on 61 crystals, our DFT code and VASP agreed within 0.05 eV on a centre and 1 point on a share nine times in ten, but another choice of orbitals often changes a share by 10 to 60% of itself, and typically moves a centre by 0.1 eV, or by 0.3 for an early metal's d and 0.7 for a metal's p."}, "notes": ["Our DFT code projects the states on free atoms' orbitals, made orthogonal by Löwdin's method, and our own script averages over energy, so counts and shares are approximate.", "A shell's centre is the mean energy of the middle 80% of its filled states, over all its element's atoms, and its marks are the means around their 10% and 90% points. Its count includes its share of the bonds, so a formally empty shell has one too.", "Energies are from the valence-band top, and states are counted down to −17 eV. A shell may have gaps between its marks, so its centre is a mean and needn't be a level. Weight in a distant band can pull a mark far out, and the centre too.", "The shares of the highest filled and the lowest empty state are means over any states that are degenerate with them. Those within 0.3 eV can differ, since a flatter band nearby can outweigh that state.", "The rest of the states lies in shells that aren't named, such as most elements' outer s, or in no orbital, as between the atoms. Most metals' empty p shells aren't projected on, so their neighbours' counts and shares take in part of that weight.", "The d shell of Dy is wide enough to take in part of the neighbours' states, so its weight in the filled states can be too high.", "These states are calculated without spin–orbit coupling, which would split W 5d.", "The remaining notes are on the crystal's structure and ground state.", "Dy is calculated as trivalent, with its 4f electrons held in the core, so their moment and levels are left out. Its PAW file is pslibrary's, regenerated with an added f projector that was set by agreement with VASP.", "In an intermetallic compound, boride, carbide or silicide of a transition metal, the gap in r²SCAN can be too wide as well as too narrow.", "The ground state's values with spin–orbit coupling are our DFT code's without it, plus the changes that VASP finds in r²SCAN, since our DFT code can't add it with our PAW files that hold 4f electrons in the core."], "values": {"filled_shells": {"Dy 5d": {"electrons_per_atom": 2.1, "centre_eV": -3.81, "lower_mark_eV": -9.5, "upper_mark_eV": -1.0}, "W 5d": {"electrons_per_atom": 4.7, "centre_eV": -3.32, "lower_mark_eV": -8.1, "upper_mark_eV": -0.6}, "B 2p": {"electrons_per_atom": 2.5, "centre_eV": -4.46, "lower_mark_eV": -9.3, "upper_mark_eV": -1.7}}, "shares_within_0.3_eV_of_the_valence_band_top_percent": {"W 5d": 68, "B 2p": 20, "Dy 5d": 6, "the rest": 5}, "shares_within_0.3_eV_of_the_conduction_band_bottom_percent": {"W 5d": 35, "Dy 5d": 31, "B 2p": 28, "the rest": 6}, "shares_of_the_highest_filled_state_percent": {"W 5d": 60, "B 2p": 27, "Dy 5d": 5, "the rest": 8}, "shares_of_the_lowest_empty_state_percent": {"Dy 5d": 35, "W 5d": 35, "B 2p": 26, "the rest": 5}}, "structure": {"cell": {"a": 6.021, "b": 11.636, "c": 3.617}, "sites": [["Dy", "4g", 0.1273, 0.1494, 0], ["W", "4g", 0.1299, 0.416, 0], ["B", "4h", 0.0239, 0.6931, 0.5], ["B", "4h", 0.1137, 0.5473, 0.5], ["B", "4h", 0.1339, 0.9681, 0.5], ["B", "4h", 0.2136, 0.8138, 0.5]], "relaxed_in": "r²SCAN", "starting_structure": "a calculated one from the Materials Project"}, "ground_state": {"method": "r²SCAN", "program": "our DFT code", "energy_above_hull_meV_per_atom": 0, "magnetic_order_without_4f_moments": "none"}, "run_times": {"this_property": ["Our DFT code, r²SCAN single point with density of states (24 atoms, 120 k-points, 675-point k-mesh for the density of states): 35 s on 16 vCPUs (AMD EPYC)."]}}